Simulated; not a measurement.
{"formula": "Ba3SrIr", "space_group": "Cc", "property": "orbital make-up of the electronic states", "method": {"name": "r²SCAN+rVV10, with Löwdin's projections of the states", "program": "our DFT code", "known_error": "In our tests on 61 crystals, our DFT code and VASP agreed within 0.05 eV on a centre and 1 point on a share nine times in ten, but another choice of orbitals often changes a share by 10 to 60% of itself, and typically moves a centre by 0.1 eV, or by 0.3 for an early metal's d and 0.7 for a metal's p."}, "notes": ["Our DFT code projects the states on free atoms' orbitals, made orthogonal by Löwdin's method, and our own script averages over energy, so counts and shares are approximate.", "The values leave out spin–orbit coupling."], "caution": "Some of these results are doubtful; see the notes after them.", "values": {"filled_shells": null, "shares_at_the_fermi_level_percent": null}, "structure": {"cell": {"a": 8.76, "b": 17.565, "c": 7.759, "beta": 124.01}, "sites": [["Ba", "4a", 0, 0.0662, 0], ["Ba", "4a", 0.004, 0.1952, 0.5302], ["Ba", "4a", 0.4839, 0.1904, 0.4692], ["Sr", "4a", 0.4808, 0.0657, 1.0001], ["Ir", "4a", 0.2349, 0.1801, 0.9989]], "relaxed_in": "r²SCAN+rVV10", "starting_structure": "a calculated one from the Alexandria database"}, "ground_state": {"method": "r²SCAN+rVV10", "program": "our DFT code", "energy_above_hull_meV_per_atom": 14, "magnetic_order": "ferromagnetic", "kind_of_order_is_decided_in_this_method": false}, "notes_on_the_results": {"notes": ["A run for this analysis departs from the ground state's: a moment differs by 0.23 μB. So one of the two isn't converged, or they are in different states. For that reason its figures, which follow, don't count as the crystal's values. Filled states per atom, of the shells that this analysis covers, with their centre, and in brackets their mean energies around the 10% and the 90% mark: Ba 5p, 6.0 electrons at −14.05 eV (−14.38 to −13.78); Ir 5d, 8.9 electrons at −1.93 eV (−2.23 to −1.62). Energies are from the Fermi level, and states are counted down to −12 eV, or −17 for Ba 5p. A shell may have gaps between its marks, and a little weight in a distant band can pull either one far out.", "A run for this analysis departs from the ground state's: a moment differs by 0.23 μB. So one of the two isn't converged, or they are in different states. For that reason its figures, which follow, don't count as the crystal's values. States at the Fermi level, per eV and per atom of each element: Ba 5d 0.692, Sr 4d 0.637 and Ir 5d 0.105. So the states there are 56% Ba 5d, 17% Sr 4d, 3% Ir 5d and 24% in other orbitals. The d shells of Ba and Sr are wide enough to take in part of their neighbours' states, so their shares can be too high. All the states, of both spins, per eV and atom: 0.738 at the Fermi level. Below it they average 0.807 over 0.3 eV and 0.646 over 1.5 eV, and above it 0.734 and 1.197. Within 1.5 eV of the Fermi level, and averaged over about 0.1 eV, that density is highest (1.92) at the upper end of that range. It is lowest (0.27) at −1.15 eV.", "The remaining notes are on the crystal's structure and ground state.", "The magnetic order is undecided, since no order with opposed spins was tried. DFT often gives a metal weak moments that the real one lacks, so this one's may not be real."]}, "run_times": {"this_property": ["Our DFT code, r²SCAN+rVV10 single point with density of states, 4 runs (10 atoms, 10×10×10 k-mesh for the density of states, spin-polarised): from 12 min (6×6×6 k-mesh) to 27 min (8×8×8 k-mesh) on 16 vCPUs (AMD EPYC), summing to 78 min.", "Of these, the runs added for the analysis of the shells (methods run: r²SCAN+rVV10) used 11 vCPU-hours.", "Of these, the runs added for the analysis of the Fermi level (methods run: r²SCAN+rVV10) used 9.6 vCPU-hours.", "A calculation may also rest on runs that weren't added for it."]}}